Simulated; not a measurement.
{"formula": "Rb2Li2P2S6", "space_group": "C2/m", "property": "relaxed structure and formation energy", "method": {"name": "r²SCAN+rVV10", "program": "dft"}, "notes": ["A learned potential took the relaxation's first steps, and DFT finished it. No distortion of lower symmetry was looked for, except any that an order of spins or orbitals brings, so the crystal may be unstable against one.", "The hull is built from a list of measured and predicted phases of these elements, in the same method. Most of those were relaxed by a learned potential and then loosely by DFT, which in a few left the potential's cell as it was.", "A label such as S1 counts that element's sites, in the structure's order.", "The formation energy is relative to bcc Rb, bcc Li, black P (measured enthalpies usually start from red P or else from white P, which lies higher) and orthorhombic S₈.", "Our list of phases has no other structure of this formula, so none was compared.", "The gap in r²SCAN+rVV10 is typically 20 to 30% too narrow, by our tests."], "structure": {"cell": {"a": 12.154, "b": 7.016, "c": 7.166, "beta": 99.89}, "sites": [["Rb", "4i", 0.1651, 0, 0.7184], ["Li", "4g", 0, 0.304, 0], ["P", "4i", 0.4821, 0, 0.65], ["S", "4i", 0.3704, 0, 0.1647], ["S", "8j", 0.1007, 0.2547, 0.3184]], "relaxed_in": "r²SCAN+rVV10", "before_relaxation": {"source": "a calculated one from the Alexandria database", "space_group": "C2/m", "cell": {"a": 12.739, "b": 7.24, "c": 7.286, "beta": 94.38}, "sites": [["Rb", "4i", 0.1658, 0, 0.6795], ["Li", "4g", 0, 0.3102, 0], ["P", "4i", 0.4821, 0, 0.6521], ["S", "4i", 0.3796, 0, 0.1863], ["S", "8j", 0.0976, 0.2622, 0.3024]]}}, "values": {"formation_energy_eV_per_atom": -1.035, "energy_above_hull_meV_per_atom": 47, "cohesive_energy_eV_per_atom": 3.57, "band_gap_eV": 2.77, "gap_is_direct": false, "least_direct_gap_eV": 2.94, "density_g_per_cm3": 2.42, "volume_Å3_per_atom": 25.08, "magnetic_order": "none", "dimensions_of_bonding": 3, "is_polar": false, "nearest_neighbours_Å": {"P–S": 2.03, "Li–S": 2.42, "Rb–S": 3.35}, "neighbours": {"Rb": "9 S at 3.35 to 3.70 Å", "Li": "4 S (2 at 2.42 and 2 at 2.53 Å) [LiS₄, with angles of 84, 105, 114 and 164°]", "P": "3 S (2 at 2.03 and 1 at 2.04 Å) and 1 P at 2.27 Å", "S1": "1 P at 2.04 Å, 2 Li at 2.53 Å and 3 Rb (2 at 3.65 and 1 at 3.70 Å)", "S2": "1 P at 2.03 Å, 1 Li at 2.42 Å and 3 Rb (1 at 3.35, 1 at 3.38 and 1 at 3.66 Å)"}, "shortest_distances_of_other_pairs_Å": {"Li–Li": 2.75, "Rb–Li": 3.75, "Rb–P": 3.97}, "lowest_mixture_of_other_formulas": [{"formula": "Li4P2S6", "space_group": "P-3m1", "share_of_atoms": 0.5, "formation_energy_eV_per_atom": -1.036}, {"formula": "Rb4P2S6", "space_group": "P2_1/c", "share_of_atoms": 0.5, "formation_energy_eV_per_atom": -1.127, "structure_is_from": "the Materials Project"}], "energy_above_that_mixture_meV_per_atom": 47}, "notes_on_the_results": {"notes": ["Through its 4 S, Li shares edges with 1 Li and 2 P. Through its 3 S, P shares edges with 2 Li. That count leaves out Rb.", "No moments survive from a start with parallel spins.", "The band gap is indirect, from a point near k = (0.29, 0, 0.09) to a point near k = (0.61, 0, −0.52). The least direct gap lies at a point near k = (0.46, 0, 0.43). Here k is in the reciprocal axes of the conventional cell."], "on_the_method": {"known_error": "On compounds with a large volume per atom in our tests, it missed measured formation enthalpies by 0.06 eV per atom and volumes by 1.7% on average. Its competing phases and elements may have used any of our builds. Put on one zero, their energies agreed within 0.13 meV per atom in nine of ten, but about one magnetic run in fifty ended in another state."}}, "run_times": {"relaxation_and_ground_state": ["The learned potential PET-MAD, first guess at the structure, which DFT may not use (12 atoms): 9 s on 4 vCPUs (AMD EPYC).", "r²SCAN+rVV10 single point (12 atoms, 36 k-points, spin-polarised): 14 s on 4 vCPUs (Intel Xeon).", "r²SCAN+rVV10 single point (12 atoms, 144 k-points): 7 s on 16 vCPUs (Intel Xeon).", "r²SCAN+rVV10 relaxation, 2 runs (12 atoms, 36 k-points): 8 s (9 steps) and 9 s (2 steps) on 16 vCPUs (Intel Xeon).", "r²SCAN+rVV10 single point with band energies, 3 runs (12 atoms, 36 k-points): from 5 s (bands at 33 k-points) to 11 s (bands at 43 k-points) on 16 vCPUs (Intel Xeon), summing to 22 s.", "Together these used 14 vCPU-minutes."]}}